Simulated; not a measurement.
{"formula": "CsRe(PO4)2", "space_group": "P-3", "property": "effective masses", "method": {"name": "r²SCAN without spin–orbit coupling or phonons, as the bare bands' conductivity masses, averaged over each edge's carriers at 300 K", "program": "The DFT code and BoltzTraP2 26.3.1"}, "notes": ["A carrier's mass is the harmonic mean over directions.", "The distance to the next band is the least at one k-point, among the states within 0.1 eV of the edge.", "The masses are averaged over magnetic domains.", "Spin–orbit coupling on its heavy atoms can change the masses markedly.", "The moments are held in their order, which a real crystal may have lost at 300 K. Another order, even of nearly the same energy, can halve or double a heavy mass.", "Values are capped at 50 mₑ. A heavier mass is only rough, and the interpolation's noise can make it far too light.", "The remaining notes are on the crystal's structure and ground state.", "The magnetic orders were compared without spin–orbit coupling, which is strong on Re, and can change which is lowest.", "r²SCAN can choose the wrong magnetic order, or give one to a crystal that really has none."], "caution": "Some of these results are doubtful; see the notes after them.", "values": {"electron_mass_mₑ": 3.9, "electron_masses_by_direction_mₑ": {"in the ab plane": 2.6, "along c": "over 50"}, "electron_density_of_states_mass_mₑ": 3.8, "effective_density_of_conduction_states_at_300_K_per_cm3": 1.9e+20, "distance_to_the_next_conduction_band_of_its_spin_eV": 0.71, "hole_mass_mₑ": 8.3, "hole_masses_by_direction_mₑ": {"in the ab plane": 5.5, "along c": "over 50"}, "hole_density_of_states_mass_mₑ": 8.4, "effective_density_of_valence_states_at_300_K_per_cm3": 6.1e+20, "distance_to_the_next_valence_band_of_its_spin_eV": 0.06}, "structure": {"cell": {"a": 4.88, "c": 9.211}, "sites": [["Cs", "1a", 0, 0, 0], ["Re", "1b", 0, 0, 0.5], ["P", "2d", "1/3", "2/3", 0.3122], ["O", "2d", "1/3", "2/3", 0.1514], ["O", "6g", 0.0632, 0.3492, 0.3754]], "relaxed_in": "r²SCAN", "starting_structure": "a calculated one, made by putting other elements into a structure from the Materials Project or the Crystallography Open Database and relaxing it with the learned potential PET-OMat"}, "ground_state": {"method": "r²SCAN", "program": "dft", "energy_above_hull_meV_per_atom": 20, "magnetic_order": "antiferromagnetic", "kind_of_order_is_decided_in_this_method": false}, "notes_on_the_results": {"notes": ["Electrons: 2.64 mₑ in the ab plane and 83 along c, with a harmonic mean of 3.90. Their density-of-states mass, with all bands and valleys, is 3.79 mₑ. At the edge's own wavevector, the next band of its spin lies 0.84 eV higher. Among the states within 0.1 eV of the edge, that vertical distance falls to about 0.71 eV.", "Holes: 5.54 mₑ in the ab plane and 390 along c, with a harmonic mean of 8.25. Their density-of-states mass, with all bands and valleys, is 8.39 mₑ. At the edge's own wavevector, the next band of its spin lies 0.19 eV lower. Among the states within 0.1 eV of the edge, that vertical distance falls to about 0.06 eV.", "The gap of these bands, 0.43 eV, is well under HSE06's, 1.59, but HSE06 can overstate the gaps of such compounds, so either may be the nearer.", "The real crystal may be a metal, without these band edges.", "The magnetic cell is twice as large as the crystal's primitive cell. That folds the bands, so the next band can be the same one, brought from another wavevector.", "The remaining notes are on the crystal's structure and ground state.", "The magnetic order is undecided, since the lowest states are too close to rank with confidence.", "The gap depends on the order: in r²SCAN and on the same k-points, another state, with a net moment of 2.0 μB per formula unit, has no gap.", "Without a U, the gap in r²SCAN of a compound with moments on an open d shell can be several times too narrow."], "on_the_method": {"known_error": "We have no test on magnets or on bands as narrow as its electrons' and holes', whose masses depend strongly on the functional, and whose real carriers often hop as small polarons."}}, "run_times": {"this_property": ["r²SCAN single point with band energies, 5 runs (24 atoms, 288 k-points, spin-polarised): from 65 s (bands at 104 k-points) to 3.3 min (bands at 302 k-points) on 16 vCPUs (Intel Xeon), summing to 9.5 min.", "BoltzTraP2, band interpolation and Boltzmann transport (24 atoms, 6 bands, 440 irreducible k-points): 6 s on 4 vCPUs (AMD EPYC).", "Together these used 2.5 vCPU-hours."]}}